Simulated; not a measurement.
{"material": "amorphous SiO₂/largely crystalline HfO₂ with an oxide layer of 75% Be and 25% Ge", "family": "dipole layers between amorphous silica and largely crystalline hafnia", "design": {"dopant": "Be", "codopant": "Ge", "share": 25}, "added_cations_1e14_per_cm2": {"Be": 5.44, "Ge": 1.81}, "method": "Learned potentials made this structure. NEP89 quenched the two films, and PET-MAD relaxed them, and then, with every mass set to 25 u, melted the middle of the stack at 5000 K, held it at 3200 K for 4.5 ps, cooled it to 1400 K in 9 ps and then to 100 K, and relaxed it. r²SCAN at 500 eV (PAW, Γ point, dipole correction) then relaxed it for up to 12 steps, towards 0.12 eV/Å. Atoms tagged 0 stayed where the potentials put them, and those tagged 2 moved as one body. The undoped stacks' and crystalline oxides' values were calculated beforehand in the DFT code, with the same PAW files. A threshold shift is the vacuum step of a blank, which is the same stack with a layer of HfO₂, less this stack's.", "check_against_measurements": "This method missed its check: for six elements, differences between mean shifts were 0.32 V off, where 0.25 was allowed and predicting no change gives 0.44. That supports a large change's direction, and not its size. The other quantities are unchecked. No measured shift was compared for Be. No measured shift was compared for Ge.", "limits": "There is no silicon channel, gate metal or fixed charge, and the layer was put at the interface by hand. The potentials have no explicit long-range electrostatics. PET-MAD's energies favour large dipoles more than r²SCAN's do, so it probably exaggerates differences between layers. The slab's free faces can set its gap. The melt's height is fixed by an assumed volume for each oxide, which the added thickness mostly repeats.", "note": "This is one small glass. Its step scatters from glass to glass by 0.6 to 1.2 V, depending on the layer, so only the mean of many is a prediction. A state's shares are as the DFT code divides it among the atoms, and another division would give other shares.", "zero_of_the_shifts": "The blank only adds HfO₂ to HfO₂, which should shift nothing, yet its vacuum step lies 0.26 ± 0.05 V from that of the stack with no layer, for an unknown cause. So the zero of these shifts is unsure by about that much, and those from the blank were mostly more negative than the measured ones.", "threshold_shift_of_all_cells_V": {"mean": 0.095, "standard_error": 0.079, "cells": 124, "mean_from_the_stack_with_no_layer": 0.355}, "r2SCAN": {"vacuum_step_hafnia_less_silica_eV": -2.727, "slab_gap_eV": 3.675, "highest_filled_state_shares": {"O": 0.96, "Si": 0.03, "Hf": 0.0, "Be": 0.01, "Ge": 0.0}, "lowest_empty_state_shares": {"O": 0.4, "Si": 0.0, "Hf": 0.59, "Be": 0.0, "Ge": 0.01}, "threshold_shift_V": 1.993, "largest_force_left_eV_per_angstrom": 0.098, "dopants": {"Be": {"effective_coordination_number": 3.08, "oxygen_bond_angstrom": 1.552, "share_of_its_oxygens_on_Si": 0.53, "share_of_its_oxygens_on_Hf": 0.53}, "Ge": {"effective_coordination_number": 3.87, "oxygen_bond_angstrom": 1.745, "share_of_its_oxygens_on_Si": 0.0, "share_of_its_oxygens_on_Hf": 0.62}}, "Si_O_Si_bridges": 42, "oxygens_on_one_Si": 12, "O_O_bonds": 0}, "structure_from_the_learned_potentials": {"cell_angstrom": [10.5, 10.5, 28.0], "elements": "O O Si O O O O O O O Si O O O Si Si O O Si Si O O Si Si O O Si O Si Si O Si Si Si Si Si O Si Si O Si O Si O O O O O Si O O O O O O Si O O O O O O O Si O O Si O O O O O O Hf Hf Hf O O O Hf O O O O O Hf O O O Hf Hf Hf O O O Hf O O O O O Hf O O O O O O O Hf O O O O Hf O Hf O O Hf Hf O O O Hf O O O O O Hf O Hf Hf Hf Hf O Hf O O O Hf O Hf O Be Be O O Be O Be O O Ge O O O Ge O Be Be", "tags": "101000101101001011110110100000111000111111111010111100001000001000010111221122212111221111121222212112122121221211111212211122222221111211122221111111111111111111", "positions_angstrom": [[8.167, 8.696, 9.927], [10.096, 2.97, 6.071], [0.976, 9.501, 11.344], [10.276, 7.886, 8.194], [8.275, 9.634, 7.551], [0.673, 5.413, 7.312], [7.38, 2.86, 10.258], [6.567, 9.819, 5.406], [3.955, 6.582, 11.333], [3.393, 1.115, 10.668], [7.968, 6.648, 6.42], [4.621, 3.854, 19.161], [10.433, 0.871, 7.615], [6.603, 4.826, 8.412], [6.93, 1.827, 14.366], [10.237, 1.318, 6.061], [4.531, 1.471, 12.905], [5.954, 5.0, 10.807], [7.316, 1.562, 11.209], [3.481, 5.028, 11.586], [8.426, 7.992, 5.564], [4.503, 4.33, 12.704], [1.926, 2.388, 14.75], [3.906, 7.888, 7.97], [7.321, 1.944, 12.816], [9.047, 0.356, 5.436], [1.273, 0.52, 8.446], [5.052, 3.951, 6.59], [8.095, 9.594, 5.938], [8.754, 8.41, 8.502], [4.284, 9.39, 11.853], [3.625, 8.15, 11.004], [3.163, 2.411, 9.725], [2.573, 0.771, 5.906], [4.541, 2.48, 7.041], [5.128, 10.182, 6.071], [2.023, 8.283, 11.189], [0.913, 4.117, 12.54], [8.495, 9.435, 11.298], [8.255, 1.838, 15.319], [7.128, 4.466, 9.895], [7.137, 4.894, 13.145], [4.55, 0.5, 11.63], [3.186, 3.882, 10.446], [2.053, 5.232, 12.314], [2.347, 10.496, 7.342], [8.567, 0.548, 11.027], [4.578, 6.407, 7.821], [10.049, 4.624, 9.842], [0.619, 5.896, 9.625], [8.571, 5.183, 10.21], [0.146, 3.793, 11.134], [7.896, 7.128, 7.989], [5.435, 1.147, 6.753], [3.135, 2.264, 6.245], [9.962, 4.317, 7.033], [9.998, 8.897, 11.629], [4.354, 2.448, 8.648], [2.32, 7.533, 7.731], [6.473, 6.124, 6.063], [8.878, 5.3, 6.31], [1.109, 0.936, 5.226], [4.065, 8.444, 9.468], [0.96, 6.769, 8.206], [9.624, 3.639, 8.48], [4.681, 8.892, 6.956], [5.628, 5.337, 7.213], [1.787, 2.016, 8.962], [3.78, 10.468, 5.147], [1.201, 10.234, 12.802], [5.986, 0.697, 10.892], [0.986, 10.197, 9.832], [5.765, 5.694, 20.842], [7.02, 2.192, 22.424], [8.651, 4.426, 17.48], [5.83, 2.073, 18.721], [8.488, 5.696, 21.029], [5.766, 2.193, 20.842], [5.728, 0.443, 22.799], [0.396, 9.787, 14.582], [5.726, 7.449, 22.798], [3.995, 9.226, 17.318], [1.531, 0.191, 18.502], [1.969, 9.702, 15.995], [0.473, 3.945, 22.79], [9.605, 7.444, 21.317], [3.18, 6.842, 15.825], [4.972, 7.364, 19.131], [6.786, 8.674, 17.058], [3.061, 0.622, 17.306], [7.762, 10.193, 16.34], [7.022, 9.191, 22.424], [9.837, 7.5, 19.242], [3.241, 2.195, 21.038], [5.769, 9.189, 20.84], [9.603, 3.944, 21.316], [0.474, 0.444, 22.791], [10.354, 5.643, 16.904], [8.49, 9.193, 21.03], [7.07, 3.509, 18.252], [8.409, 7.168, 14.288], [4.352, 7.447, 21.328], [9.669, 9.772, 16.903], [8.17, 7.442, 22.847], [2.915, 3.944, 22.85], [7.687, 5.983, 18.263], [5.727, 3.947, 22.799], [10.028, 4.086, 19.148], [8.168, 3.944, 22.842], [1.765, 9.193, 22.424], [5.655, 2.871, 14.636], [0.473, 7.444, 22.791], [1.512, 7.838, 17.978], [8.848, 9.746, 14.53], [5.866, 5.558, 18.705], [4.658, 2.089, 17.032], [0.39, 2.08, 18.721], [0.516, 5.688, 20.834], [8.232, 5.032, 15.606], [1.766, 5.692, 22.422], [7.022, 5.694, 22.423], [2.368, 5.212, 18.383], [4.447, 0.446, 19.122], [2.233, 2.43, 17.996], [9.604, 0.445, 21.318], [3.238, 9.197, 21.038], [2.914, 0.445, 22.853], [3.239, 5.696, 21.036], [0.513, 2.192, 20.836], [8.169, 0.443, 22.845], [4.354, 0.445, 21.329], [9.665, 0.541, 19.262], [10.07, 6.151, 14.955], [0.058, 9.295, 18.605], [5.617, 9.199, 18.564], [4.355, 3.947, 21.327], [3.18, 1.408, 15.244], [3.333, 4.0, 17.26], [0.562, 1.484, 15.132], [0.515, 9.19, 20.836], [8.486, 2.194, 21.03], [1.767, 2.194, 22.422], [2.913, 7.444, 22.851], [0.644, 5.983, 18.718], [10.436, 4.739, 13.674], [4.629, 6.334, 15.808], [4.781, 2.906, 13.288], [9.816, 2.646, 17.115], [6.914, 0.48, 18.117], [4.847, 1.681, 15.424], [5.694, 6.736, 14.856], [5.952, 4.866, 12.266], [0.55, 7.822, 14.725], [4.933, 5.264, 16.919], [7.129, 5.909, 14.492], [7.496, 8.956, 12.432], [1.668, 2.794, 13.192], [2.22, 3.751, 15.592], [2.639, 8.195, 16.664], [6.152, 0.568, 15.148], [9.721, 2.042, 15.724], [8.171, 8.609, 13.707]]}, "structure_after_r2SCAN": {"cell_angstrom": [10.5, 10.5, 28.0], "elements": "O O Si O O O O O O O Si O O O Si Si O O Si Si O O Si Si O O Si O Si Si O Si Si Si Si Si O Si Si O Si O Si O O O O O Si O O O O O O Si O O O O O O O Si O O Si O O O O O O Hf Hf Hf O O O Hf O O O O O Hf O O O Hf Hf Hf O O O Hf O O O O O Hf O O O O O O O Hf O O O O Hf O Hf O O Hf Hf O O O Hf O O O O O Hf O Hf Hf Hf Hf O Hf O O O Hf O Hf O Be Be O O Be O Be O O Ge O O O Ge O Be Be", "tags": "101000101101001011110110100000111000111111111010111100001000001000010111221122212111221111121222212112122121221211111212211122222221111211122221111111111111111111", "positions_angstrom": [[8.215, 8.71, 9.947], [10.096, 2.97, 6.071], [0.973, 9.608, 11.378], [10.276, 7.886, 8.194], [8.275, 9.634, 7.551], [0.673, 5.413, 7.312], [7.371, 2.964, 10.291], [6.567, 9.819, 5.406], [3.955, 6.672, 11.309], [3.371, 1.198, 10.7], [7.968, 6.648, 6.42], [4.617, 4.236, 19.15], [10.433, 0.871, 7.615], [6.603, 4.826, 8.412], [6.935, 2.035, 14.348], [10.237, 1.318, 6.061], [4.542, 1.564, 12.915], [5.979, 5.151, 10.798], [7.311, 1.645, 11.196], [3.458, 5.119, 11.516], [8.426, 7.992, 5.564], [4.479, 4.429, 12.643], [1.916, 2.682, 14.773], [3.906, 7.888, 7.97], [7.34, 2.023, 12.806], [9.047, 0.356, 5.436], [1.273, 0.52, 8.446], [5.052, 3.951, 6.59], [8.095, 9.594, 5.938], [8.754, 8.41, 8.502], [4.3, 9.478, 11.846], [3.618, 8.244, 11.004], [3.146, 2.457, 9.704], [2.573, 0.771, 5.906], [4.541, 2.48, 7.041], [5.128, 10.182, 6.071], [2.027, 8.39, 11.271], [0.889, 4.28, 12.516], [8.498, 9.531, 11.279], [8.262, 2.09, 15.302], [7.133, 4.555, 9.898], [7.109, 5.034, 13.144], [4.547, 0.591, 11.637], [3.17, 3.952, 10.395], [2.029, 5.372, 12.226], [2.347, 10.496, 7.342], [8.559, 0.636, 10.967], [4.578, 6.407, 7.821], [10.041, 4.655, 9.822], [0.636, 5.906, 9.624], [8.583, 5.262, 10.175], [0.103, 3.858, 11.156], [7.896, 7.128, 7.989], [5.435, 1.147, 6.753], [3.135, 2.264, 6.245], [9.962, 4.317, 7.033], [9.993, 9.024, 11.702], [4.354, 2.448, 8.648], [2.32, 7.533, 7.731], [6.473, 6.124, 6.063], [8.878, 5.3, 6.31], [1.109, 0.936, 5.226], [4.025, 8.5, 9.456], [0.96, 6.769, 8.206], [9.624, 3.639, 8.48], [4.681, 8.892, 6.956], [5.628, 5.337, 7.213], [1.778, 2.031, 8.951], [3.78, 10.468, 5.147], [1.191, 10.412, 12.81], [5.973, 0.794, 10.888], [0.97, 10.227, 9.843], [5.795, 6.096, 20.838], [7.049, 2.594, 22.42], [8.659, 4.795, 17.488], [5.844, 2.451, 18.707], [8.518, 6.098, 21.025], [5.795, 2.595, 20.838], [5.757, 0.845, 22.794], [0.376, 10.057, 14.595], [5.756, 7.851, 22.794], [3.999, 9.606, 17.335], [1.534, 0.59, 18.503], [1.971, 10.06, 15.992], [0.503, 4.347, 22.786], [9.634, 7.847, 21.313], [3.27, 7.238, 15.801], [4.965, 7.743, 19.144], [6.795, 8.976, 17.123], [3.066, 0.996, 17.324], [7.755, 10.477, 16.344], [7.052, 9.593, 22.42], [9.86, 7.897, 19.242], [3.27, 2.597, 21.034], [5.798, 9.592, 20.836], [9.632, 4.346, 21.312], [0.503, 0.846, 22.787], [10.348, 6.002, 16.912], [8.519, 9.596, 21.026], [7.101, 3.896, 18.344], [8.472, 7.353, 14.205], [4.382, 7.849, 21.324], [9.684, 10.164, 16.908], [8.199, 7.845, 22.843], [2.944, 4.347, 22.846], [7.687, 6.371, 18.224], [5.756, 4.349, 22.795], [10.054, 4.476, 19.147], [8.197, 4.347, 22.838], [1.794, 9.595, 22.42], [5.66, 3.086, 14.572], [0.502, 7.846, 22.787], [1.534, 8.218, 17.96], [8.82, 9.935, 14.557], [5.878, 5.939, 18.695], [4.682, 2.466, 17.022], [0.4, 2.47, 18.712], [0.546, 6.091, 20.83], [8.261, 5.268, 15.588], [1.796, 6.094, 22.418], [7.051, 6.097, 22.419], [2.387, 5.625, 18.338], [4.45, 0.844, 19.136], [2.252, 2.82, 18.007], [9.633, 0.847, 21.314], [3.267, 9.599, 21.034], [2.943, 0.847, 22.849], [3.268, 6.098, 21.032], [0.542, 2.594, 20.832], [8.199, 0.845, 22.841], [4.384, 0.847, 21.325], [9.684, 0.929, 19.265], [10.118, 6.403, 14.925], [0.079, 9.683, 18.591], [5.615, 9.576, 18.576], [4.384, 4.349, 21.323], [3.195, 1.744, 15.266], [3.342, 4.385, 17.242], [0.562, 1.781, 15.178], [0.544, 9.592, 20.832], [8.516, 2.596, 21.026], [1.796, 2.596, 22.418], [2.942, 7.847, 22.847], [0.66, 6.376, 18.701], [10.461, 4.95, 13.671], [4.707, 6.696, 15.778], [4.759, 3.017, 13.234], [9.802, 2.997, 17.116], [6.9, 0.842, 18.097], [4.855, 1.988, 15.443], [5.788, 7.018, 14.814], [5.925, 5.009, 12.249], [0.573, 8.102, 14.796], [4.966, 5.624, 16.902], [7.175, 6.116, 14.428], [7.482, 9.132, 12.43], [1.679, 3.0, 13.203], [2.198, 4.067, 15.594], [2.665, 8.566, 16.638], [6.145, 0.824, 15.202], [9.71, 2.35, 15.74], [8.183, 8.81, 13.691]]}, "run_times": ["melt and quench of 2 cells with the learned potential PET-MAD, 64 runs (162 atoms): 2,275 to 5,627 s each on 4 vCPUs (AMD EPYC, Intel Xeon).", "r²SCAN relaxation, 128 runs (162 atoms): 109 to 960 s each on 16 vCPUs (AMD EPYC, Intel Xeon).", "HSE06 single point, 4 runs (162 atoms): 334 to 816 s each on 16 vCPUs (AMD EPYC, Intel Xeon)."]}